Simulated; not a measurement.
{"formula": "La3Ni4Ga7", "space_group": "C2/m", "property": "electric field gradients and quadrupole couplings", "method": {"name": "r²SCAN", "program": "our DFT code", "known_error": "In our tests on 74 crystals, 83 quadrupole couplings of various elements lay typically 10% from the measured ones, and within 25% four times in five, though small ones can be far off."}, "notes": ["The gradients are for atoms at rest. Vzz is the tensor's principal value of largest size. A coupling is the size of eQVzz/h, for the isotope's tabulated quadrupole moment Q (Stone, IAEA, INDC(NDS)-0833, 2021). A site's number counts its element's sites in the structure's order."], "caution": "Some of these results are doubtful; see the notes after them.", "structure": {"cell": {"a": 15.829, "b": 4.242, "c": 9.092, "beta": 123.6}, "sites": [["La", "2a", 0, 0, 0], ["La", "4i", 0.3087, 0, 0.2878], ["Ni", "4i", 0.1115, 0, 0.8458], ["Ni", "4i", 0.3386, 0, 0.7057], ["Ga", "2c", 0, 0, 0.5], ["Ga", "4i", 0.1637, 0, 0.4299], ["Ga", "4i", 0.3368, 0, 0.9752], ["Ga", "4i", 0.4905, 0, 0.7076]], "relaxed_in": "r²SCAN", "starting_structure": "a guess, made by putting other elements into a known structure and scaling its cell"}, "values": {"sites": {"La1": {"Vzz_1e21_V_per_m2": 10.3, "asymmetry": 0.92, "isotope": "139La", "quadrupole_coupling_size_MHz": 51.5, "highest_NQR_line_MHz": 10.0}, "La2": {"Vzz_1e21_V_per_m2": 5.31, "asymmetry": 0.67, "isotope": "139La", "quadrupole_coupling_size_MHz": 26.5, "highest_NQR_line_MHz": 5.4}, "Ni1": {"Vzz_1e21_V_per_m2": 6.03, "asymmetry": 0.27, "isotope": "61Ni", "quadrupole_coupling_size_MHz": 23.6, "highest_NQR_line_MHz": 12.0}, "Ni2": {"Vzz_1e21_V_per_m2": 1.8, "asymmetry": 0.5, "isotope": "61Ni", "quadrupole_coupling_size_MHz": 7.05, "highest_NQR_line_MHz": 3.67}, "Ga1": {"Vzz_1e21_V_per_m2": -7.46, "asymmetry": 0.08, "Vzz_axis": "at 32° to its shortest bond (to Ni)", "isotope": "69Ga", "quadrupole_coupling_size_MHz": 30.9, "highest_NQR_line_MHz": 15.4}, "Ga2": {"Vzz_1e21_V_per_m2": 8.39, "asymmetry": 0.27, "Vzz_axis": "at 81° to its shortest bond (to Ni)", "isotope": "69Ga", "quadrupole_coupling_size_MHz": 34.7, "highest_NQR_line_MHz": 17.6}, "Ga3": {"Vzz_1e21_V_per_m2": 9.39, "asymmetry": 0.05, "Vzz_axis": "at 74° to its shortest bond (to Ni)", "isotope": "69Ga", "quadrupole_coupling_size_MHz": 38.8, "highest_NQR_line_MHz": 19.4}, "Ga4": {"Vzz_1e21_V_per_m2": -6.23, "asymmetry": 0.25, "Vzz_axis": "at 12° to its shortest bond (to Ni)", "isotope": "69Ga", "quadrupole_coupling_size_MHz": 25.8, "highest_NQR_line_MHz": 13.0}}}, "ground_state": {"method": "r²SCAN", "program": "our DFT code", "energy_above_hull_meV_per_atom": 89, "magnetic_order": "none"}, "notes_on_the_results": {"notes": ["By Löwdin's projections, Ga1's p orbital along the axis of Vzz holds 0.85 electrons, and the two across it 0.66 each on average; Ga2's p orbital along the axis of Vzz holds 0.62 electrons, and the two across it 0.79 each on average; Ga3's p orbital along the axis of Vzz holds 0.67 electrons, and the two across it 0.82 each on average. These counts move charge from anions to cations, so they compare only between sites with like neighbours, and to about 0.03 electron. In our tests an imbalance of under 0.2 electron followed the gradient poorly.", "The gradient at Ni1 and Ni2 is less sure than the known error says. In our repeats of gradients over 0.3 × 10²¹ V/m² that passed our other checks, our DFT code's and VASP's sizes differed by over a quarter at 17 of 48 sites of Ni and 12 of 44 of Ir, against 4% of all others.", "At La1, La2, Ni1 and Ni2, a coarser mesh of k-points may change the gradient by up to a quarter, or by 0.04 × 10²¹ V/m² where it is small.", "Where the asymmetry is near 1, Vzz's sign and axis say little."]}, "run_times": {"this_property": ["Our DFT code, r²SCAN single point with electric field gradients, 2 runs (14 atoms): 44 s (400 k-points) and 70 s (768 k-points) on 16 vCPUs (Intel Xeon).", "Our DFT code, r²SCAN single point (14 atoms, 400 k-points): 37 s on 16 vCPUs (Intel Xeon).", "Together these used 40 vCPU-minutes."]}}